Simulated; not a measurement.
{"material": "amorphous SiO₂/largely crystalline HfO₂ with an oxide layer of 75% Hg and 25% Ta", "family": "dipole layers between amorphous silica and largely crystalline hafnia", "design": {"dopant": "Hg", "codopant": "Ta", "share": 25}, "added_cations_1e14_per_cm2": {"Hg": 5.44, "Ta": 1.81}, "method": "Learned potentials made this structure. NEP89 quenched the two films, and PET-MAD relaxed them, and then, with every mass set to 25 u, melted the middle of the stack at 5000 K, held it at 3200 K for 4.5 ps, cooled it to 1400 K in 9 ps and then to 100 K, and relaxed it. r²SCAN at 500 eV (PAW, Γ point, dipole correction) then relaxed it for up to 12 steps, towards 0.12 eV/Å. Atoms tagged 0 stayed where the potentials put them, and those tagged 2 moved as one body. The undoped stacks' and crystalline oxides' values were calculated beforehand in the DFT code, with the same PAW files. A threshold shift is the vacuum step of a blank, which is the same stack with a layer of HfO₂, less this stack's.", "check_against_measurements": "This method missed its check: for six elements, differences between mean shifts were 0.32 V off, where 0.25 was allowed and predicting no change gives 0.44. That supports a large change's direction, and not its size. The other quantities are unchecked. No measured shift was compared for Hg.", "limits": "There is no silicon channel, gate metal or fixed charge, and the layer was put at the interface by hand. The potentials have no explicit long-range electrostatics. PET-MAD's energies favour large dipoles more than r²SCAN's do, so it probably exaggerates differences between layers. The slab's free faces can set its gap. The melt's height is fixed by an assumed volume for each oxide, which the added thickness mostly repeats.", "note": "This is one small glass. Its step scatters from glass to glass by 0.6 to 1.2 V, depending on the layer, so only the mean of many is a prediction. A state's shares are as the DFT code divides it among the atoms, and another division would give other shares.", "zero_of_the_shifts": "The blank only adds HfO₂ to HfO₂, which should shift nothing, yet its vacuum step lies 0.26 ± 0.05 V from that of the stack with no layer, for an unknown cause. So the zero of these shifts is unsure by about that much, and those from the blank were mostly more negative than the measured ones.", "r2SCAN": {"vacuum_step_hafnia_less_silica_eV": -0.748, "slab_gap_eV": 2.034, "highest_filled_state_shares": {"O": 0.92, "Si": 0.0, "Hf": 0.05, "Hg": 0.03, "Ta": 0.0}, "lowest_empty_state_shares": {"O": 0.5, "Si": 0.01, "Hf": 0.03, "Hg": 0.44, "Ta": 0.01}, "threshold_shift_V": -1.109, "largest_force_left_eV_per_angstrom": 0.07, "dopants": {"Hg": {"effective_coordination_number": 2.75, "oxygen_bond_angstrom": 2.1, "share_of_its_oxygens_on_Si": 0.19, "share_of_its_oxygens_on_Hf": 0.75}, "Ta": {"effective_coordination_number": 4.44, "oxygen_bond_angstrom": 1.9, "share_of_its_oxygens_on_Si": 0.12, "share_of_its_oxygens_on_Hf": 0.62}}, "Si_O_Si_bridges": 46, "oxygens_on_one_Si": 4, "O_O_bonds": 0}, "structure_from_the_learned_potentials": {"cell_angstrom": [10.5, 10.5, 29.0], "elements": "O O Si O Si O O O O O Si Si O O O O O O O Si O O Si O O O O O Si O O O O Si O Si O Si O O Si O O O Si O O O Si O Si Si Si Si Si O O O O O O O O O Si Si Si Si O Si O Si Hf O O O Hf Hf O O O O O O Hf Hf O O O O O O O O O O O O O O O Hf Hf O O Hf Hf O O Hf Hf O O O Hf O O Hf Hf Hf O Hf O O O O O Hf O O Hf Hf O Hf O O O O Hf Hf O O Hf Hf O Hg Hg Hg O O Ta Hg O O O Ta O O Hg O O O Hg", "tags": "0001001101111000001110110011010100000101011001001011111111001111100000001122122121212221211112212222221121111222212211221121211222112111121211121111111111111111111", "positions_angstrom": [[3.497, 2.172, 6.122], [4.709, 10.22, 8.449], [0.591, 2.062, 8.484], [7.36, 2.532, 8.896], [2.102, 1.363, 6.132], [1.678, 7.81, 5.024], [0.674, 1.923, 10.086], [3.812, 3.138, 11.436], [9.574, 1.588, 8.14], [8.389, 0.713, 10.502], [7.159, 3.995, 9.474], [9.835, 4.931, 10.951], [6.094, 4.189, 10.672], [1.025, 2.388, 5.467], [9.637, 4.157, 6.215], [4.038, 8.484, 5.676], [7.383, 0.137, 8.091], [5.687, 0.768, 6.282], [4.904, 7.444, 10.592], [4.568, 4.501, 11.09], [0.067, 5.958, 9.934], [10.448, 8.305, 8.757], [4.641, 1.012, 9.431], [8.632, 4.289, 10.086], [1.365, 6.654, 7.405], [8.922, 6.267, 7.836], [8.47, 7.369, 10.247], [2.358, 7.682, 9.668], [2.509, 8.99, 5.782], [9.711, 1.812, 12.473], [2.26, 10.498, 5.257], [3.344, 0.873, 10.399], [4.19, 7.248, 8.053], [8.236, 1.189, 8.959], [9.948, 6.637, 5.489], [6.011, 10.142, 7.423], [7.526, 5.428, 5.795], [3.791, 6.913, 9.566], [5.747, 3.474, 6.197], [6.727, 9.279, 10.749], [4.978, 2.168, 6.736], [9.135, 5.715, 12.197], [0.436, 3.961, 11.596], [4.911, 2.234, 8.38], [9.001, 5.64, 6.344], [4.834, 4.791, 15.77], [5.216, 6.1, 6.157], [1.629, 1.094, 7.681], [0.488, 2.33, 11.651], [0.963, 3.523, 7.844], [5.872, 8.198, 11.589], [9.569, 6.986, 9.128], [5.32, 10.391, 13.413], [3.317, 1.669, 11.833], [8.55, 7.217, 11.887], [3.738, 5.329, 9.957], [4.619, 5.281, 12.509], [1.816, 1.76, 12.395], [6.573, 4.87, 8.25], [2.074, 9.091, 7.335], [4.945, 9.04, 12.613], [5.814, 1.163, 10.552], [6.787, 0.408, 12.842], [4.183, 1.001, 13.058], [7.001, 0.288, 11.211], [6.244, 4.941, 6.643], [4.938, 7.596, 6.685], [1.471, 7.997, 8.33], [6.199, 8.6, 6.957], [1.042, 6.544, 5.806], [1.518, 5.007, 5.522], [0.704, 3.779, 6.242], [7.912, 6.896, 18.612], [4.471, 0.195, 20.323], [6.2, 6.71, 22.161], [9.7, 4.187, 21.971], [6.232, 4.162, 19.827], [7.95, 5.594, 22.453], [7.945, 9.474, 23.906], [8.001, 0.133, 20.312], [6.2, 4.185, 21.969], [7.939, 5.527, 20.31], [2.699, 6.709, 22.162], [6.068, 0.435, 18.297], [4.449, 5.595, 22.453], [0.948, 0.347, 22.438], [7.952, 7.035, 23.973], [4.605, 2.957, 20.028], [9.698, 1.466, 22.153], [3.012, 4.849, 17.95], [6.025, 5.722, 18.427], [1.043, 6.44, 15.76], [4.312, 7.657, 16.866], [4.447, 9.475, 23.91], [4.449, 7.034, 23.976], [0.914, 4.947, 20.251], [6.196, 9.438, 21.957], [4.447, 4.221, 23.922], [9.699, 6.712, 22.151], [4.447, 1.779, 23.967], [9.7, 9.441, 21.955], [6.2, 8.184, 23.543], [6.002, 8.1, 16.09], [4.668, 8.206, 19.782], [2.699, 9.435, 21.956], [6.663, 4.624, 16.602], [9.503, 4.065, 19.832], [7.839, 2.98, 20.099], [2.395, 2.297, 19.095], [0.948, 5.595, 22.452], [9.7, 8.182, 23.538], [0.95, 4.221, 23.924], [0.948, 1.778, 23.969], [4.267, 5.445, 20.305], [2.699, 8.184, 23.544], [2.698, 1.462, 22.151], [8.697, 4.882, 18.014], [6.294, 9.501, 19.756], [9.699, 2.928, 23.551], [6.199, 2.928, 23.549], [2.302, 7.682, 18.931], [2.854, 9.363, 19.825], [7.948, 4.221, 23.925], [9.758, 0.086, 18.108], [2.697, 4.185, 21.968], [5.328, 10.01, 15.013], [6.995, 7.31, 12.346], [4.447, 0.346, 22.437], [0.944, 7.034, 23.973], [6.198, 1.462, 22.155], [9.558, 9.38, 19.747], [1.015, 1.197, 18.02], [7.948, 1.779, 23.971], [4.469, 1.553, 18.603], [0.972, 10.284, 20.132], [10.268, 2.587, 18.807], [9.718, 7.781, 18.472], [0.948, 9.474, 23.909], [2.71, 4.05, 19.909], [7.949, 0.348, 22.438], [7.35, 6.6, 16.388], [9.538, 8.246, 12.644], [4.026, 6.713, 18.61], [2.699, 2.928, 23.547], [7.872, 3.659, 15.415], [8.832, 2.784, 13.955], [0.967, 8.36, 16.504], [10.149, 5.452, 16.73], [6.216, 3.159, 17.956], [6.761, 8.508, 17.944], [4.008, 5.849, 14.171], [3.284, 10.34, 15.712], [2.978, 0.054, 18.202], [1.273, 10.415, 16.224], [7.846, 8.168, 20.168], [2.923, 3.69, 16.369], [5.39, 7.047, 14.498], [2.684, 4.393, 14.645], [8.052, 1.576, 18.24], [2.715, 7.108, 13.724], [1.347, 2.729, 16.583], [4.003, 2.195, 16.644], [0.841, 7.578, 13.228]]}, "structure_after_r2SCAN": {"cell_angstrom": [10.5, 10.5, 29.0], "elements": "O O Si O Si O O O O O Si Si O O O O O O O Si O O Si O O O O O Si O O O O Si O Si O Si O O Si O O O Si O O O Si O Si Si Si Si Si O O O O O O O O O Si Si Si Si O Si O Si Hf O O O Hf Hf O O O O O O Hf Hf O O O O O O O O O O O O O O O Hf Hf O O Hf Hf O O Hf Hf O O O Hf O O Hf Hf Hf O Hf O O O O O Hf O O Hf Hf O Hf O O O O Hf Hf O O Hf Hf O Hg Hg Hg O O Ta Hg O O O Ta O O Hg O O O Hg", "tags": "0001001101111000001110110011010100000101011001001011111111001111100000001122122121212221211112212222221121111222212211221121211222112111121211121111111111111111111", "positions_angstrom": [[3.497, 2.172, 6.122], [4.709, 10.22, 8.449], [0.591, 2.062, 8.484], [7.367, 2.54, 8.889], [2.102, 1.363, 6.132], [1.678, 7.81, 5.024], [0.62, 1.99, 10.096], [3.673, 3.24, 11.329], [9.574, 1.588, 8.14], [8.404, 0.778, 10.515], [7.14, 3.994, 9.486], [9.789, 4.993, 10.974], [6.055, 4.169, 10.67], [1.025, 2.388, 5.467], [9.637, 4.157, 6.215], [4.038, 8.484, 5.676], [7.383, 0.137, 8.091], [5.687, 0.768, 6.282], [4.85, 7.638, 10.597], [4.545, 4.554, 11.095], [0.031, 5.998, 9.947], [10.448, 8.305, 8.757], [4.63, 1.017, 9.429], [8.596, 4.31, 10.125], [1.365, 6.654, 7.405], [8.922, 6.267, 7.836], [8.393, 7.371, 10.198], [2.344, 7.727, 9.67], [2.509, 8.99, 5.782], [9.627, 1.969, 12.539], [2.26, 10.498, 5.257], [3.313, 0.919, 10.37], [4.19, 7.248, 8.053], [8.236, 1.189, 8.959], [9.948, 6.637, 5.489], [6.011, 10.142, 7.423], [7.526, 5.428, 5.795], [3.795, 7.002, 9.584], [5.747, 3.474, 6.197], [6.811, 9.342, 10.844], [4.978, 2.168, 6.736], [9.081, 5.809, 12.193], [0.397, 4.035, 11.615], [4.911, 2.234, 8.38], [9.001, 5.64, 6.344], [4.596, 5.125, 15.695], [5.216, 6.1, 6.157], [1.629, 1.094, 7.681], [0.404, 2.406, 11.669], [0.963, 3.523, 7.844], [5.831, 8.328, 11.631], [9.54, 7.008, 9.125], [5.273, 10.634, 13.382], [3.226, 1.772, 11.767], [8.437, 7.282, 11.846], [3.775, 5.432, 9.97], [4.617, 5.302, 12.525], [1.739, 1.804, 12.372], [6.573, 4.87, 8.25], [2.074, 9.091, 7.335], [4.932, 9.266, 12.594], [5.802, 1.169, 10.539], [6.77, 0.602, 12.855], [4.143, 1.222, 12.995], [7.02, 0.376, 11.247], [6.244, 4.941, 6.643], [4.938, 7.596, 6.685], [1.471, 7.997, 8.33], [6.199, 8.6, 6.957], [1.042, 6.544, 5.806], [1.518, 5.007, 5.522], [0.704, 3.779, 6.242], [7.581, 7.402, 18.53], [4.083, 0.701, 20.224], [5.826, 7.257, 22.046], [9.326, 4.734, 21.856], [5.928, 4.654, 19.722], [7.576, 6.142, 22.338], [7.571, 10.021, 23.792], [7.61, 0.673, 20.177], [5.826, 4.733, 21.854], [7.585, 6.056, 20.189], [2.325, 7.256, 22.047], [5.655, 0.872, 18.169], [4.075, 6.143, 22.338], [0.574, 0.894, 22.324], [7.579, 7.582, 23.858], [4.282, 3.491, 19.868], [9.325, 2.014, 22.038], [2.664, 5.347, 17.836], [5.701, 6.155, 18.276], [0.766, 7.048, 15.574], [3.966, 8.055, 16.691], [4.073, 10.022, 23.796], [4.075, 7.581, 23.861], [0.577, 5.506, 20.149], [5.822, 9.985, 21.842], [4.074, 4.768, 23.807], [9.326, 7.259, 22.036], [4.073, 2.326, 23.852], [9.326, 9.988, 21.84], [5.826, 8.732, 23.428], [5.698, 8.49, 16.006], [4.294, 8.711, 19.669], [2.325, 9.983, 21.842], [6.473, 5.072, 16.467], [9.185, 4.575, 19.733], [7.529, 3.503, 20.007], [2.09, 2.795, 18.977], [0.574, 6.142, 22.337], [9.326, 8.73, 23.423], [0.576, 4.768, 23.809], [0.575, 2.326, 23.854], [3.893, 5.967, 20.184], [2.325, 8.731, 23.429], [2.324, 2.009, 22.036], [8.466, 5.412, 17.888], [5.918, 10.0, 19.654], [9.325, 3.475, 23.436], [5.825, 3.475, 23.434], [1.96, 8.159, 18.801], [2.476, 9.824, 19.719], [7.574, 4.768, 23.81], [9.341, 0.671, 17.975], [2.323, 4.732, 21.853], [5.189, 10.352, 14.984], [6.886, 7.316, 12.325], [4.073, 0.893, 22.322], [0.57, 7.581, 23.858], [5.825, 2.009, 22.04], [9.166, 9.928, 19.632], [0.667, 1.691, 17.948], [7.575, 2.326, 23.856], [4.099, 2.004, 18.545], [0.598, 10.804, 19.965], [10.031, 3.109, 18.805], [9.345, 8.338, 18.369], [0.574, 10.021, 23.794], [2.351, 4.566, 19.801], [7.575, 0.896, 22.323], [7.116, 7.051, 16.294], [9.369, 8.38, 12.564], [3.682, 7.209, 18.491], [2.325, 3.475, 23.432], [7.589, 4.085, 15.199], [8.656, 3.082, 13.896], [0.757, 8.977, 16.135], [9.91, 6.12, 16.664], [6.072, 3.608, 17.827], [6.354, 8.935, 17.856], [3.867, 6.094, 14.05], [3.111, 10.893, 15.703], [2.61, 0.518, 18.1], [1.006, 10.989, 16.074], [7.479, 8.697, 20.07], [2.615, 4.127, 16.313], [5.177, 7.35, 14.401], [2.392, 4.83, 14.597], [7.693, 2.088, 18.022], [2.619, 7.284, 13.338], [1.026, 3.204, 16.497], [3.704, 2.618, 16.549], [0.727, 7.764, 13.017]]}, "run_times": ["melt and quench of 2 cells with the learned potential PET-MAD, 64 runs (163 atoms): 2,090 to 4,747 s each on 4 vCPUs (AMD EPYC, Intel Xeon).", "r²SCAN relaxation, 121 runs (163 atoms): 178 to 1,068 s each on 16 vCPUs (AMD EPYC, Intel Xeon).", "HSE06 single point, 3 runs (163 atoms): 569 to 988 s each on 16 vCPUs (AMD EPYC, Intel Xeon)."]}